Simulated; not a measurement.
{"formula": "Sc5RuZn4", "space_group": "P4/mmm", "property": "orbital make-up of the electronic states", "method": {"name": "r²SCAN, with Löwdin's projections of the states", "program": "our DFT code", "known_error": "In our tests on 61 crystals, our DFT code and VASP agreed within 0.05 eV on a centre and 1 point on a share nine times in ten, but another choice of orbitals often changes a share by 10 to 60% of itself, and typically moves a centre by 0.1 eV, or by 0.3 for an early metal's d and 0.7 for a metal's p."}, "notes": ["Our DFT code projects the states on free atoms' orbitals, made orthogonal by Löwdin's method, and our own script averages over energy, so counts and shares are approximate.", "A shell's centre is the mean energy of the middle 80% of its filled states, over all its element's atoms, and its marks are the means around their 10% and 90% points. Its count includes its share of the bonds, so a formally empty shell has one too.", "In our tests against measurement (in arXiv:1505.05245 and arXiv:2007.11150), r²SCAN put the d states of Zn and Cd 1.6 to 3.2 eV too high.", "Energies are from the Fermi level, and states are counted down to −12 eV, or −17 for Sc 3d and Zn 3d. A shell may have gaps between its marks, so its centre is a mean and needn't be a level. Weight in a distant band can pull a mark far out, and the centre too.", "Densities of states are of both spins, and are converged to about 5%, except beside narrow peaks and in dips. Those at the Fermi level are averaged over about 0.1 eV, so beside a steep edge they take in its tail.", "The rest of the states lies in shells that aren't named, such as most elements' outer s, or in no orbital, as between the atoms. Most metals' empty p shells aren't projected on, so their neighbours' counts and shares take in part of that weight.", "The d shell of Sc is wide enough to take in part of the neighbours' states, so its weight in the filled states and at the Fermi level can be too high."], "values": {"filled_shells": {"Sc 3d": {"electrons_per_atom": 2.1, "centre_eV": -1.65, "lower_mark_eV": -4.4, "upper_mark_eV": -0.2}, "Ru 4d": {"electrons_per_atom": 7.6, "centre_eV": -2.02, "lower_mark_eV": -3.1, "upper_mark_eV": -1.1}, "Zn 3d": {"electrons_per_atom": 9.9, "centre_eV": -7.23, "lower_mark_eV": -7.4, "upper_mark_eV": -7.1}}, "states_at_the_fermi_level_per_eV_per_atom": 0.63, "mean_states_per_eV_per_atom_in_ranges_from_the_fermi_level": {"−1.5 to 0 eV": 0.71, "−0.3 to 0 eV": 0.68, "0 to 0.3 eV": 0.69, "0 to 1.5 eV": 0.67}, "shares_at_the_fermi_level_percent": {"Sc 3d": 70, "Ru 4d": 3, "Zn 3d": 1, "the rest": 26}, "states_at_the_fermi_level_per_eV_per_atom_of_its_element": {"Sc 3d": 0.88, "Ru 4d": 0.19, "Zn 3d": 0.017}}, "structure": {"cell": {"a": 3.298, "c": 16.595}, "sites": [["Sc", "1a", 0, 0, 0], ["Sc", "2g", 0, 0, 0.2033], ["Sc", "2g", 0, 0, 0.4093], ["Ru", "1d", 0.5, 0.5, 0.5], ["Zn", "2h", 0.5, 0.5, 0.1007], ["Zn", "2h", 0.5, 0.5, 0.3051]], "relaxed_in": "r²SCAN", "starting_structure": "a calculated one from the Open Quantum Materials Database"}, "ground_state": {"method": "r²SCAN", "program": "our DFT code", "energy_above_hull_meV_per_atom": 3, "magnetic_order": "none"}, "notes_on_the_results": {"notes": ["Within 1.5 eV of the Fermi level the density of states, per eV and atom and averaged over about 0.1 eV, is highest (1.15) at the upper end of that range. Within 1.5 eV of the Fermi level it is lowest (0.39) at +0.65 eV."]}, "run_times": {"this_property": ["Our DFT code, r²SCAN single point with density of states (10 atoms, 363 k-points, 1,600-point k-mesh for the density of states): 16 s on 16 vCPUs (AMD EPYC)."]}}